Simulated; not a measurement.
{"material": "amorphous Sr₂Y₂O₅ on 4H-SiC", "family": "amorphous insulators on GaN and silicon carbide", "design": {"channel": "4H-SiC", "host": "Y", "guest": "Sr", "share": 0.5, "nitrogen": 0}, "what": "one cell of amorphous Sr₂Y₂O₅", "formula": "Sr22Y22O55", "method": "Quenched from the melt with the learned potential PET-MAD, which also gave the vibrations, and relaxed with its cell in r²SCAN (our DFT code). The gap with vibrations is from one snapshot, so its difference from the gap at rest is noisy. A gap is at Γ. It passes over one filled level for every 20 anions, and up to as many empty ones that are spread over fewer than ten atoms. The optical permittivity is from r²SCAN in VASP.", "check_against_measurements": {"summary": "Barriers for holes were compared with 18 photoemission values from three groups, mostly of simple oxides on GaN. A change of insulator within one group's values was 0.63 eV off, against 1.03 eV for predicting no change, but among the metal oxides alone it was hardly better than predicting no change. Barriers for electrons failed the same check (1.6 eV off, no better than no change), and oxynitrides, the interface's own dipole and the other properties are unchecked.", "properties": {"barrier for holes": {"bar": "missed, with an error in a change of 0.63 eV, where 0.5 was allowed and predicting no change gives 1.03", "least_change_taken_as_resolved": "0.65 eV"}}, "failed": {"barrier for electrons": "an error in a change of 1.63 eV, against a bar of 0.50 and 1.60 for predicting no change"}}, "known_limit": "Against 12 measured cases on GaN and SiC, ten of this method's conduction edges were within about 0.8 eV, as often high as low. MgO's was about 3 eV too low, and that of an oxide of Al and Ti 1.5 eV too high. So a change in the barrier for electrons between insulators was no better than predicting none.", "caveats": ["By our own rule, a cell is partly crystallised if its cations' strongest Bragg peak is over half a perfect crystal's. Glassy ones have 0.15 to 0.4 of it, and some lie between.", "The hybrid's gaps of these glasses can miss those of real films by about 2 eV either way. Silica's is 9.9 eV against a measured 8.9 (Afanas'ev and Stesmans, 2000), and MgO's barriers on GaN are 2.3 eV for holes and 0.1 for electrons, against a measured 1.2 and 2.8 (Supardan and colleagues, 2019)."], "quench_ps": 13.8, "partly_crystallised": false, "density_g_cm3": 4.557, "optical_permittivity_zz": 3.46, "gap_ev": {"r2scan": 3.237, "hse06": 4.18, "dielectric_dependent_pbe0": 5.238, "dielectric_dependent_pbe0_with_vibrations": 5.16}, "cations": {"Sr": {"anions_around": 5.455, "median_bond_angstrom": 2.53}, "Y": {"anions_around": 5.455, "median_bond_angstrom": 2.263}}, "largest_force_left_ev_angstrom": 0.042, "structure_from_learned_potential": {"lattice_angstrom": [[12.098, 0.0, 0.0], [0.0, 12.098, 0.0], [0.0, 0.0, 12.098]], "sites_fractional": [["O", 0.953, 0.9985, 0.0803], ["Sr", 0.1791, 0.667, 0.4532], ["Sr", 0.9048, 0.6224, 0.3967], ["Sr", 0.0239, 0.1866, 0.082], ["O", 0.3748, 0.7471, 0.8501], ["O", 0.0113, 0.6811, 0.5794], ["Y", 0.5162, 0.699, 0.5566], ["Sr", 0.3687, 0.9478, 0.7908], ["Sr", 0.0311, 0.501, 0.6726], ["Y", 0.2323, 0.7189, 0.7422], ["O", 0.8959, 0.2653, 0.756], ["O", 0.5129, 0.7735, 0.1378], ["Sr", 0.9674, 0.8514, 0.7163], ["Y", 0.6353, 0.4528, 0.3642], ["O", 0.5127, 0.5726, 0.4294], ["O", 0.7033, 0.2797, 0.2981], ["O", 0.5887, 0.5929, 0.6786], ["O", 0.479, 0.0994, 0.4673], ["Sr", 0.4129, 0.2161, 0.3263], ["O", 0.5402, 0.4756, 0.1952], ["Y", 0.873, 0.6647, 0.9327], ["Sr", 0.1802, 0.422, 0.9034], ["O", 0.9967, 0.301, 0.2494], ["O", 0.7801, 0.778, 0.0394], ["O", 0.6979, 0.0234, 0.841], ["Y", 0.3726, 0.4523, 0.1266], ["O", 0.6498, 0.3459, 0.861], ["Y", 0.7988, 0.1195, 0.7242], ["O", 0.2002, 0.8343, 0.0836], ["Sr", 0.669, 0.3432, 0.1031], ["O", 0.0849, 0.1071, 0.5703], ["O", 0.156, 0.5835, 0.8097], ["Y", 0.1632, 0.3776, 0.2882], ["O", 0.8824, 0.5299, 0.797], ["Y", 0.5725, 0.0716, 0.957], ["O", 0.3814, 0.0157, 0.2509], ["O", 0.9793, 0.6289, 0.0859], ["Sr", 0.1895, 0.906, 0.2687], ["O", 0.6611, 0.0209, 0.3301], ["Y", 0.6546, 0.17, 0.4451], ["O", 0.6887, 0.7655, 0.5456], ["Y", 0.4234, 0.933, 0.4471], ["Y", 0.0984, 0.9309, 0.9576], ["O", 0.1244, 0.4524, 0.1121], ["Y", 0.1316, 0.2769, 0.5461], ["O", 0.8801, 0.3043, 0.0297], ["Sr", 0.3299, 0.1254, 0.0704], ["O", 0.3266, 0.6249, 0.0982], ["O", 0.6557, 0.185, 0.6286], ["Sr", 0.0758, 0.1505, 0.7774], ["O", 0.1742, 0.89, 0.7875], ["O", 0.7745, 0.4677, 0.4945], ["Y", 0.5455, 0.9389, 0.199], ["O", 0.2926, 0.2953, 0.1869], ["O", 0.451, 0.3758, 0.706], ["O", 0.5434, 0.33, 0.463], ["O", 0.8458, 0.1817, 0.4501], ["O", 0.7794, 0.7335, 0.2974], ["O", 0.2686, 0.3007, 0.4381], ["Sr", 0.8076, 0.0905, 0.2214], ["O", 0.4453, 0.1318, 0.8229], ["O", 0.2499, 0.537, 0.3007], ["O", 0.9772, 0.8135, 0.9212], ["O", 0.1525, 0.3313, 0.7113], ["O", 0.4388, 0.9605, 0.0011], ["Sr", 0.3832, 0.4506, 0.5253], ["Y", 0.1491, 0.6358, 0.15], ["Sr", 0.6604, 0.8866, 0.6986], ["Y", 0.8221, 0.9297, 0.9506], ["O", 0.5133, 0.223, 0.0414], ["Sr", 0.7818, 0.6323, 0.6547], ["Y", 0.727, 0.8621, 0.4024], ["O", 0.8245, 0.9767, 0.601], ["Sr", 0.6806, 0.6484, 0.1438], ["O", 0.7958, 0.7786, 0.7938], ["Sr", 0.4211, 0.6754, 0.2878], ["O", 0.3723, 0.4263, 0.9492], ["Sr", 0.9239, 0.8128, 0.1812], ["Y", 0.9399, 0.041, 0.4852], ["O", 0.0408, 0.41, 0.4608], ["Sr", 0.6494, 0.3901, 0.6463], ["O", 0.7837, 0.5123, 0.018], ["Y", 0.4788, 0.3035, 0.8735], ["O", 0.1627, 0.1107, 0.9621], ["O", 0.4615, 0.878, 0.6191], ["O", 0.3335, 0.6345, 0.6132], ["O", 0.2962, 0.8134, 0.3948], ["Y", 0.9279, 0.4577, 0.126], ["O", 0.9348, 0.0223, 0.8245], ["O", 0.0767, 0.7251, 0.2917], ["O", 0.9, 0.9473, 0.3419], ["Sr", 0.4445, 0.5616, 0.8018], ["Y", 0.8227, 0.381, 0.877], ["Sr", 0.4522, 0.1905, 0.6312], ["O", 0.8198, 0.4821, 0.2676], ["Y", 0.3723, 0.7856, 0.0258], ["O", 0.681, 0.0114, 0.0866], ["O", 0.541, 0.8313, 0.3668], ["Y", 0.8791, 0.3462, 0.3842]]}, "structure_after_r2scan": {"lattice_angstrom": [[11.929, 0.056, 0.08], [0.056, 12.107, -0.292], [0.08, -0.292, 12.027]], "sites_fractional": [["O", 0.9494, 0.9918, 0.0552], ["Sr", 0.1896, 0.6685, 0.4571], ["Sr", 0.9036, 0.6318, 0.3996], ["Sr", 0.0404, 0.1802, 0.0861], ["O", 0.3408, 0.7568, 0.859], ["O", 0.0463, 0.6837, 0.6084], ["Y", 0.4907, 0.6962, 0.5809], ["Sr", 0.357, 0.9469, 0.7947], ["Sr", 0.0342, 0.4919, 0.6713], ["Y", 0.1817, 0.7192, 0.7541], ["O", 0.8959, 0.2562, 0.7397], ["O", 0.5276, 0.7739, 0.1328], ["Sr", 0.9606, 0.8575, 0.6949], ["Y", 0.6268, 0.459, 0.3716], ["O", 0.506, 0.5771, 0.4438], ["O", 0.7071, 0.2838, 0.2959], ["O", 0.5654, 0.5989, 0.7034], ["O", 0.4868, 0.0998, 0.4602], ["Sr", 0.4087, 0.2147, 0.3237], ["O", 0.5343, 0.4831, 0.2049], ["Y", 0.891, 0.6647, 0.9197], ["Sr", 0.1641, 0.3975, 0.9099], ["O", 0.9865, 0.3123, 0.2372], ["O", 0.8004, 0.78, 0.0351], ["O", 0.6897, 0.0257, 0.8335], ["Y", 0.3552, 0.4534, 0.1392], ["O", 0.6632, 0.3075, 0.8843], ["Y", 0.793, 0.1168, 0.7144], ["O", 0.1911, 0.8381, 0.0853], ["Sr", 0.6586, 0.3523, 0.1082], ["O", 0.076, 0.089, 0.5663], ["O", 0.1673, 0.5562, 0.8118], ["Y", 0.1589, 0.3803, 0.3011], ["O", 0.8716, 0.5219, 0.7895], ["Y", 0.5723, 0.0851, 0.9577], ["O", 0.3833, 0.0138, 0.2518], ["O", 0.9827, 0.6322, 0.0763], ["Sr", 0.1849, 0.9194, 0.276], ["O", 0.6907, 0.0199, 0.3296], ["Y", 0.6574, 0.1743, 0.4418], ["O", 0.6743, 0.7528, 0.5509], ["Y", 0.4166, 0.9366, 0.4464], ["Y", 0.0944, 0.9234, 0.9478], ["O", 0.1409, 0.47, 0.1354], ["Y", 0.1126, 0.2609, 0.543], ["O", 0.9753, 0.331, 0.9839], ["Sr", 0.33, 0.1205, 0.0714], ["O", 0.3297, 0.6333, 0.1118], ["O", 0.6525, 0.1885, 0.6246], ["Sr", 0.0781, 0.132, 0.7754], ["O", 0.1642, 0.9137, 0.7697], ["O", 0.7661, 0.4717, 0.5002], ["Y", 0.5543, 0.9407, 0.194], ["O", 0.2755, 0.2851, 0.1888], ["O", 0.4509, 0.3707, 0.7165], ["O", 0.5389, 0.3332, 0.4636], ["O", 0.8552, 0.1906, 0.4483], ["O", 0.795, 0.7598, 0.3066], ["O", 0.2562, 0.2857, 0.4405], ["Sr", 0.8204, 0.0985, 0.2145], ["O", 0.4373, 0.1367, 0.8324], ["O", 0.2773, 0.5159, 0.3283], ["O", 0.0284, 0.7693, 0.871], ["O", 0.1517, 0.3128, 0.7046], ["O", 0.4507, 0.9607, 0.0069], ["Sr", 0.3688, 0.4469, 0.5198], ["Y", 0.1478, 0.6512, 0.1453], ["Sr", 0.6498, 0.8811, 0.704], ["Y", 0.8094, 0.9331, 0.9431], ["O", 0.5038, 0.2309, 0.0561], ["Sr", 0.7584, 0.625, 0.6646], ["Y", 0.7081, 0.8646, 0.4226], ["O", 0.8103, 0.9665, 0.5729], ["Sr", 0.7008, 0.6522, 0.1451], ["O", 0.7983, 0.7847, 0.7975], ["Sr", 0.4339, 0.6758, 0.2883], ["O", 0.36, 0.4227, 0.9598], ["Sr", 0.9337, 0.8261, 0.1817], ["Y", 0.9402, 0.0406, 0.4656], ["O", 0.0375, 0.4089, 0.4617], ["Sr", 0.6416, 0.3892, 0.6521], ["O", 0.7912, 0.4928, 0.0222], ["Y", 0.4787, 0.3072, 0.8826], ["O", 0.1685, 0.0934, 0.9593], ["O", 0.4577, 0.887, 0.6186], ["O", 0.3161, 0.635, 0.6212], ["O", 0.2972, 0.8133, 0.3913], ["Y", 0.9427, 0.4615, 0.1233], ["O", 0.9239, 0.0149, 0.8171], ["O", 0.0696, 0.7167, 0.2993], ["O", 0.9894, 0.995, 0.3005], ["Sr", 0.3889, 0.5576, 0.8044], ["Y", 0.8361, 0.3724, 0.8746], ["Sr", 0.4459, 0.1856, 0.6351], ["O", 0.8211, 0.4978, 0.2692], ["Y", 0.373, 0.7901, 0.0321], ["O", 0.6878, 0.0205, 0.0795], ["O", 0.5411, 0.844, 0.3587], ["Y", 0.8726, 0.355, 0.3806]]}, "run_times": ["r²SCAN and HSE06 on the channel's crystal in our DFT code (8 atoms): 8 s on 16 vCPUs (Intel Xeon).", "melt, quench and vibrations of the glass with PET-MAD, 6 runs (99 atoms): 1,031 to 2,502 s each on 4 vCPUs (AMD EPYC).", "r²SCAN relaxation of the glass in our DFT code, 6 runs (99 atoms): 324 to 626 s each on 16 vCPUs (AMD EPYC, Intel Xeon).", "levels of the glass in our DFT code, once with HSE06 and twice with dielectric-dependent PBE0, 6 runs (99 atoms): 222 to 485 s each on 16 vCPUs (AMD EPYC, Intel Xeon).", "melt and quench of the insulator on the channel with PET-MAD, 10 runs (270 atoms): 1,021 to 1,315 s each on 16 vCPUs (AMD EPYC).", "r²SCAN relaxation of the stack in our DFT code, 10 runs (366 atoms): 287 to 1,108 s each on 16 vCPUs (Intel Xeon)."]}